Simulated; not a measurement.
{"formula": "LiRhIn2", "space_group": "Fm-3m", "property": "surface energy and work function", "of": {"face": "(1 0 0)", "termination": "half a plane of In, with LiRh at 1.62 Å beneath it as cut"}, "method": {"name": "r²SCAN on a slab", "program": "dft", "known_error": "In our r²SCAN tests, work functions were 0.2 eV too low on average and up to 0.7 (37 faces of 16 crystals), and five elements' mean surface energies within 21% of measurement; compounds' are untested."}, "notes": ["The surface stress is rough: in our test on one face of a metal, it went from 0.8 to 1.9 N/m with the mesh and the thickness.", "The cut leaves half of one plane on each side, and a face that ends in a whole plane can have very different values.", "The cut breaks 19.2 In–In (3.23 Å), 19.2 Li–In (2.80 Å), 19.2 Rh–In (2.80 Å) and 9.6 Li–Rh (3.23 Å) bonds per nm², for the two new faces together.", "The slab is bare and stoichiometric. A learned potential (PET-OMat) chose its cut and starting positions, from which r²SCAN relaxed it. A reconstruction may have been missed, and no other thickness was tried."], "caution": "Some of these results are doubtful; see the notes after them.", "values": {"surface_energy_J_per_m2": 1.21, "work_function_eV": 3.61, "tensile_surface_stress_averaged_over_directions_N_per_m": 1.0, "outer_atoms_move_out_from_slab_middle_A": {"In": {"least": -0.18, "greatest": -0.03}}}, "structure": {"cell": {"a": 6.463}, "sites": [["Li", "4a", 0, 0, 0], ["Rh", "4b", 0.5, 0.5, 0.5], ["In", "8c", 0.25, 0.25, 0.25]], "relaxed_in": "r²SCAN", "starting_structure": "a calculated one from the Materials Project", "slab": {"atoms": 40, "thickness_A": 16.2, "surface_cell": {"a": 4.57, "b": 9.14, "gamma": 90.0}}}, "ground_state": {"method": "r²SCAN", "program": "dft", "energy_above_hull_meV_per_atom": 0, "magnetic_order": "none"}, "notes_on_the_results": {"notes": ["Relaxing forms new Li–Li bonds of 2.97 Å.", "It moves Li atoms by up to 2.3 Å, so the values are of a face that has rearranged, and may no longer end as it was cut.", "Another cut of this face gives 1.28 J/m², as the mean of its two sides."]}, "run_times": {"this_property": ["The learned potential PET-OMat, first guess at the structure, which DFT may not use (4 atoms): 11 s on 4 vCPUs (Intel Xeon).", "The learned potential PET-OMat, screening and relaxations of candidate slabs, 3 runs (at most 112 atoms): from 18 s (1 face) to 71 s (8 faces) on 16 vCPUs, summing to 2.0 min.", "r²SCAN relaxation in a fixed cell, 2 runs (cell with vacuum): 22 s (16 atoms, 64 k-points, 4 steps) and 27 s (32 atoms, 40 k-points, 5 steps) on 16 vCPUs.", "r²SCAN single point, 4 runs: from 24 s (4 atoms, 2,592 k-points) to 2.0 min (4 atoms, 3,132 k-points) on 4 vCPUs, summing to 4.0 min.", "r²SCAN single point (32 atoms, 84 k-points, cell with vacuum): 4 s on one H100 GPU.", "r²SCAN relaxation in a fixed cell, 3 runs (cell with vacuum): from 29 s (20 atoms, 64 k-points, 4 steps) to 97 s (40 atoms, 32 k-points, 5 steps) on 16 vCPUs, summing to 3.2 min.", "r²SCAN single point, 4 runs: from 27 s (8 atoms, 1,512 k-points) to 2.3 min (40 atoms, 72 k-points, cell with vacuum) on 16 vCPUs (Intel Xeon), summing to 3.9 min.", "r²SCAN single point (4 atoms, 3,024 k-points): 25 s on 4 vCPUs (Intel Xeon).", "Together these used 2.9 vCPU-hours and 4 s of an H100.", "These runs were for 5 cuts of its faces together."]}}